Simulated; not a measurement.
{"subject": "Diffusion of one Pb adatom on Nb(100)", "series": ["Adatoms on Nb(100), in which the adatom changes", "Pb adatoms on metals' bcc (100) faces, in which the substrate's metal changes"], "substrate": "The cell has Nb₉₆ and one adatom, in 13.17 × 13.17 Å at 90°, and is 23.7 Å high. It was cut from the bcc crystal (a = 3.294 Å in r²SCAN+rVV10), and its lowest 32 atoms are held. The clean slab was relaxed in each semilocal method, also from one random shake, which found nothing lower by over 0.02 eV. No other reconstruction was tried, whatever the real face does.", "method": {"r²SCAN+rVV10": "Plane-wave PAW in the DFT code, with a cutoff of 450 eV (the middle of a smooth one), 3 × 3 k-points centred on Γ, Gaussian smearing of 0.15 eV extrapolated to zero, and a dipole correction. Sites and saddles were run without spin, unless a test of each found a lower magnetic state. Each site and saddle is converged to 0.03 eV/Å on DFT's own forces, and each saddle's DFT curvature along its path is negative or nearly zero, unless a doubt says otherwise. Forces had an SCF tolerance of 1e-6 eV an atom, which is looser than the default. Each energy had the default, and the program's search for lower electronic states.", "PBEsol": "Converged in the same way at its own lattice constant (-0.7%), with a cutoff of 420 eV. Its points began at r²SCAN+rVV10's, and it had no search of its own for other sites or paths.", "RPBE": "Converged in the same way at its own lattice constant (+1.1%), with a cutoff of 420 eV. Its points began at r²SCAN+rVV10's, and it had no search of its own for other sites or paths.", "search": "The learned potential PET-MAD-S v1.6.0, corrected to this case's 20 r²SCAN+rVV10 points, proposed the structures. From 5 unlike places it found 1 site and traced 1 path between sites, and 2 exchanges with one surface atom, of which DFT followed the lowest if it came within about 0.6 eV of the hops. Every energy here is DFT's, but which sites a saddle joins, and the stability of each point in other directions, rest on that corrected potential.", "left_out": "The energies have no zero-point or thermal part, and no spin–orbit coupling. The cell is neutral, and the surface has no defects but those named."}, "known_errors": ["Against 87 measured barriers on flat faces, mostly of metals, r²SCAN+rVV10's median error is 26% (0.08 eV), more often too high than too low, which misses our mark of 20%. Between cases that share an adatom or a substrate and differ by over 0.1 eV, it has the right order in 169 of 186 pairs, with a mean error of 47% of the mean difference. The measurements have errors too, and those of different laboratories sometimes differ severalfold. On the 67 that all three have, the median errors are 25% in r²SCAN+rVV10, 26% in PBEsol and 19% in RPBE.", "Against 26 measured adsorption energies of metal atoms, nearly all on metals, r²SCAN+rVV10's median error is 26% (0.53 eV; always guessing the measured median gives 15%), and it binds too strongly in 21. That misses our mark of 10%.", "A harder search from other starts, begun on another potential, was made for 24 random cases of this sort. It changed none of 31 barriers by over 0.03 eV, and 2 more had a value in only one of the searches. Rearranged structures are only met by chance, and it met one over 0.1 eV below the usual search's lowest in 1 of those cases. In one its lowest site was 1.6 eV (20%) higher.", "In 15 random cases on flat metals, two more layers with a finer k-mesh and more vacuum changed barriers by a mean of 0.01 eV (2% of their mean size) and at most 0.03 eV, and adsorption energies by a mean of 0.04 eV (1% or less of their mean size) and at most 0.14 eV. In 1 case the larger cell gave no barrier. In one more the two cells' lowest sites were unlike structures, 2.8 eV apart.", "In 11 random cases on flat metals, a wider cell changed barriers by a mean of 0.01 eV (3% of their mean size) and at most 0.07 eV, and adsorption energies by a mean of 0.04 eV (1% of their mean size) and at most 0.11 eV. In one more the two cells' lowest sites were unlike structures, 1.1 eV apart."], "meanings": "An adsorption energy is from the clean slab and the free atom, and is negative where the atom binds. A barrier for hopping is the highest saddle on the lowest route that was found from the adatom's lowest site to a copy of it, less that site's energy. A structure counts as rearranged, and not as a site, if an atom of the slab has left its place, or if the adatom lies over 2 Å below where it would touch the slab from above (by covalent radii). In an exchange the adatom takes a surface atom's place, and that atom becomes the adatom. Its barrier also counts from the lowest site.", "energies_eV": {"barrier for hopping, in the easiest direction": {"r²SCAN+rVV10": 1.229, "PBEsol": 1.159, "RPBE": 1.046}, "barrier for exchange with a surface atom": {"r²SCAN+rVV10": 1.552, "PBEsol": 1.431, "RPBE": 1.409}, "adsorption energy": {"r²SCAN+rVV10": -4.678, "PBEsol": -4.76, "RPBE": -3.796}, "energy after an exchange, from the adatom's lowest site": {"r²SCAN+rVV10": 1.267}}, "agreement_between_methods": ["The barrier for hopping spans 0.183 eV among these 3 methods, or 16% of their mean size.", "The adsorption energy spans 0.964 eV among these 3 methods, or 22% of their mean size.", "Of the easiest hop and exchange, the easiest hop is lower in r²SCAN+rVV10, PBEsol and RPBE.", "They agree on the sign of each energy that more than one of them gives."], "rates_per_second": {"about": "At 25, 100, 250 and 400 °C, for crossing one copy of that saddle from the site that its barrier counts from, by transition-state theory with no tunnelling or recrossing. Every method takes r²SCAN+rVV10's prefactors, which treat the adatom alone, on a held slab, as a quantum harmonic oscillator. The prefactors haven't been checked against measurements, and an error of 0.1 eV in a barrier changes a rate 49-fold at 25 °C and 5.6-fold at 400 °C.", "hopping, in the easiest direction": {"prefactor": "2.2e12, 2.2e12, 2.2e12, 2.2e12 (from vibrations of 2.4, 2.4 and 2.8 THz at the site, and 2.5 and 2.9 THz across the saddle)", "r²SCAN+rVV10": "3.8e-9, 5.6e-5, 3.2e0, 1.4e3", "PBEsol": "5.7e-8, 5.0e-4, 1.5e1, 4.7e3", "RPBE": "4.7e-6, 1.7e-2, 1.9e2, 3.3e4", "fastest_over_slowest": "1.2e3, 3.0e2, 58, 23"}, "exchange with a surface atom": {"prefactor": "2.2e12, 2.2e12, 2.2e12, 2.2e12 (assumed to be that for hopping in the easiest direction, so these rates may be tenfold off or more)", "r²SCAN+rVV10": "1.3e-14, 2.4e-9, 2.5e-3, 5.3e0", "PBEsol": "1.4e-12, 1.0e-7, 3.6e-2, 4.3e1", "RPBE": "3.4e-12, 2.1e-7, 5.9e-2, 6.3e1", "fastest_over_slowest": "2.6e2, 85, 24, 12"}}, "routes_in_r²SCAN+rVV10": {"barrier for hopping, in the easiest direction": "Routes of this height span the whole plane. On the corrected potential one of them has 1 move, of 3.3 Å, and advances by (-3.3, 0.0) Å.", "barrier for exchange with a surface atom": "On the corrected potential the Nb atom that is pushed out ends 5.0 Å from where the adatom was."}, "sites_and_saddles_in_r²SCAN+rVV10": {"lowest site": {"place": "a fourfold hollow", "nearest_neighbours_A": "4 Nb at 2.94, 1 Nb at 3.17", "height_over_the_clean_slab's_outermost_atom_A": 1.75, "most_displaced_atom_of_the_slab": "Nb, by 0.11 Å", "adatom's_Bader_charge_e": -0.79, "adatom's_Hirshfeld_moment_muB": 0.0, "change_in_the_work_function_eV": 0.22, "atoms_around_the_adatom_A": "Pb 0.00 0.00 0.00; Nb 1.70 1.71 -1.68; Nb 1.71 -1.71 -1.68; Nb -1.71 1.71 -1.68; Nb -1.71 -1.71 -1.68; Nb 0.00 0.00 -3.17"}, "saddle of the hop": {"energy_over_the_lowest_site_eV": 1.229, "place": "a bridge", "nearest_neighbours_A": "1 Nb at 2.79, 1 Nb at 2.80", "height_over_the_clean_slab's_outermost_atom_A": 1.84, "most_displaced_atom_of_the_slab": "Nb, by 0.52 Å", "adatom's_Bader_charge_e": -0.41, "adatom's_Hirshfeld_moment_muB": 0.0, "change_in_the_work_function_eV": 0.15, "adatom's_rough_share_of_the_motion_along_the_path": 0.93, "atoms_around_the_adatom_A": "Pb 0.00 0.00 0.00; Nb 0.00 -2.16 -1.78; Nb 0.00 2.16 -1.78; Nb 1.58 0.00 -3.17; Nb -1.58 0.00 -3.17; Nb 3.18 -1.67 -1.82; Nb -3.18 -1.67 -1.82; Nb -3.18 1.67 -1.82; Nb 3.18 1.67 -1.82"}, "saddle of the exchange": {"energy_over_the_lowest_site_eV": 1.552, "nearest_neighbours_A": "2 Nb at 2.94, 2 Nb at 2.99, 1 Nb at 3.45", "height_over_the_clean_slab's_outermost_atom_A": 1.29, "most_displaced_atom_of_the_slab": "Nb, by 1.88 Å, with its neighbours 2 Nb at 2.58, 1 Nb at 2.68, 1 Pb at 2.94, 1 Nb at 2.94 Å", "adatom's_Bader_charge_e": -0.68, "adatom's_Hirshfeld_moment_muB": 0.0, "change_in_the_work_function_eV": 0.18, "adatom's_rough_share_of_the_motion_along_the_path": 0.48, "atoms_around_the_adatom_A": "Pb 0.00 0.00 0.00; Nb 0.75 0.75 -2.74; Nb -2.07 -2.07 -0.33; Nb -0.96 2.56 -1.21; Nb 2.56 -0.96 -1.21; Nb 2.26 2.26 -1.31; Nb -2.48 0.67 -2.58; Nb 0.67 -2.48 -2.58"}, "end of the exchange": {"energy_over_the_lowest_site_eV": 1.267, "nearest_neighbours_A": "1 Nb at 2.90, 1 Nb at 2.99, 2 Nb at 3.07, 1 Nb at 3.13, 2 Nb at 3.29, 2 Nb at 3.37", "height_over_the_clean_slab's_outermost_atom_A": 0.55, "most_displaced_atom_of_the_slab": "Nb, by 3.07 Å, with its neighbours 2 Nb at 2.55, 1 Nb at 2.57, 1 Pb at 2.90, 1 Nb at 3.03 Å", "place": "in the place of the atom that it pushed out", "adatom's_Bader_charge_e": -0.61, "adatom's_Hirshfeld_moment_muB": 0.0, "change_in_the_work_function_eV": -0.01, "atoms_around_the_adatom_A": "Pb 0.00 0.00 0.00; Nb -1.92 -1.92 1.01; Nb 1.60 1.60 -1.96; Nb -1.70 1.60 -1.99; Nb 1.60 -1.70 -1.99; Nb -1.70 -1.70 -2.01; Nb -0.11 3.25 -0.51; Nb 3.25 -0.10 -0.51; Nb -3.34 -0.29 -0.34; Nb -0.29 -3.34 -0.34; Nb -0.03 -0.04 -3.58"}}, "clean_surface": {"work_function_eV": {"r²SCAN+rVV10": 3.64, "PBEsol": 3.66, "RPBE": 3.39}, "top_layer's_d_band_centre_from_the_Fermi_level_eV": {"r²SCAN+rVV10": {"Nb": 0.66}}}, "free_atom": {"moment_muB": {"r²SCAN+rVV10": 2.0, "PBEsol": 2.0, "RPBE": 2.0}, "has_fractional_occupations_in": ["PBEsol"]}, "run_times": ["r²SCAN+rVV10 relaxation of a bulk metal in the DFT code (1 atoms): 10 s on 8 vCPUs (AMD EPYC).", "r²SCAN+rVV10 relaxation of a clean slab (96 atoms): 1,505 s on 16 vCPUs (AMD EPYC).", "search for sites and paths on the learned potential PET-MAD-S v1.6.0 (97 atoms): 248 s on 8 vCPUs (Intel Xeon).", "r²SCAN+rVV10 single points that steer the search in the DFT code, 3 runs (97 atoms): 17 to 29 s each on one H100.", "search for sites and paths on the learned potential PET-MAD-S v1.6.0, corrected to the DFT points so far, 3 runs (97 atoms): 134 to 391 s each on 8 vCPUs (AMD EPYC, Intel Xeon).", "r²SCAN+rVV10 points that settle a minimum, and its search for lower states, in the DFT code, 2 runs (97 atoms): 77 to 97 s each on one H100.", "r²SCAN+rVV10 points that settle a saddle, and its search for lower states, in the DFT code, 2 runs (97 atoms): 106 to 166 s each on one H100.", "r²SCAN+rVV10 single point of a clean slab, with the search for lower states, in the DFT code (96 atoms): 2,869 s on 16 vCPUs (Intel Xeon).", "r²SCAN+rVV10 states of a free atom in the DFT code (1 atoms): 122 s on 8 vCPUs (AMD EPYC).", "r²SCAN+rVV10 single points for the adatom's vibrations in the DFT code, 2 runs (97 atoms): 28 to 40 s each on one H100.", "PBEsol relaxation of a bulk metal in the DFT code (1 atoms): 8 s on 8 vCPUs (AMD EPYC).", "PBEsol relaxation of a clean slab, 2 runs (96 atoms): 76 to 498 s each on 16 vCPUs (Intel Xeon).", "PBEsol single point of a clean slab, with the search for lower states, in the DFT code (96 atoms): 527 s on 16 vCPUs (Intel Xeon).", "PBEsol states of a free atom in the DFT code (1 atoms): 67 s on 8 vCPUs (AMD EPYC).", "PBEsol points that settle a minimum, and its search for lower states, in the DFT code (97 atoms): 34 s on one H100.", "PBEsol points that settle a saddle, and its search for lower states, in the DFT code, 2 runs (97 atoms): 48 to 65 s each on one H100.", "RPBE relaxation of a bulk metal in the DFT code (1 atoms): 8 s on 8 vCPUs (AMD EPYC).", "RPBE relaxation of a clean slab, 2 runs (96 atoms): 34 to 669 s each on 16 vCPUs (AMD EPYC).", "RPBE single point of a clean slab, with the search for lower states, in the DFT code (96 atoms): 440 s on 16 vCPUs (AMD EPYC).", "RPBE states of a free atom in the DFT code (1 atoms): 34 s on 8 vCPUs (AMD EPYC).", "RPBE points that settle a minimum, and its search for lower states, in the DFT code (97 atoms): 31 s on one H100.", "RPBE points that settle a saddle, and its search for lower states, in the DFT code, 2 runs (97 atoms): 64 to 74 s each on one H100."]}